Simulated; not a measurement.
{"formula": "Sc4SbP2", "space_group": "Cmcm", "property": "Mössbauer parameters", "of": {"nucleus": "121Sb"}, "method": {"name": "r²SCAN", "program": "dft", "known_error": "In our tests its isomer shifts missed 16 measured ones by 0.5 mm/s on average, and its quadrupole couplings missed 83 measured ones of various elements, three of them Sb's, by 10% in the median."}, "notes": ["The parameters are for atoms at rest. Velocities are for the γ ray of 37.13 keV. The coupling is eQVzz, for the ground level's tabulated quadrupole moment Q of −543 mb (Stone, IAEA, INDC(NDS)-0833, 2021).", "The isomer shift is against InSb, from the density at the nucleus by a straight line that is fitted to the measured shifts of 16 sites. In our tests that line put InSb itself at +0.47 mm/s, and not at zero. How well it ranks similar crystals hasn't been tested.", "Spin–orbit coupling is left out, which can move the gradients at and beside Sb. In our tests it moved some heavy elements' by next to nothing, and Bi's in Bi₂Se₃ by over half."], "values": {"sites": {"Sb": {"isomer_shift_mm_per_s": 1.48, "quadrupole_coupling_mm_per_s": 4.49, "Vzz_1e21_V_per_m2": -10.2, "asymmetry": 0.61, "Vzz_axis": "along a"}}}, "structure": {"cell": {"a": 3.858, "b": 12.339, "c": 12.593}, "sites": [["Sc", "4a", 0, 0, 0], ["Sc", "4c", 0, 0.4336, 0.25], ["Sc", "8f", 0, 0.2626, 0.6168], ["Sb", "4c", 0, 0.1088, 0.25], ["P", "8f", 0, 0.3669, 0.0581]], "relaxed_in": "r²SCAN", "starting_structure": "a calculated one from the Alexandria database"}, "ground_state": {"method": "r²SCAN", "program": "dft", "energy_above_hull_meV_per_atom": 24, "magnetic_order": "none"}, "notes_on_the_results": {"notes": ["By Löwdin's projections, Sb's valence shell holds 1.60 s and 4.12 p electrons, of which the p orbital along the axis of Vzz holds 1.39 electrons, and the two across it 1.37 each on average. These counts move charge from anions to cations, so they compare only between sites with like neighbours, and to about 0.03 electron. In our tests an imbalance of under 0.2 electron followed the gradient poorly. In a few test crystals an s electron was worth about −19 mm/s of shift, and a p electron +1."]}, "run_times": {"this_property": ["r²SCAN single point with electric field gradients, 2 runs (14 atoms): 12 s (324 k-points) and 17 s (640 k-points) on 16 vCPUs (AMD EPYC).", "r²SCAN single point (14 atoms, 324 k-points, spin-polarised): 70 s on 16 vCPUs (AMD EPYC).", "Together these used 26 vCPU-minutes."]}}